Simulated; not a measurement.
{"formula": "La3Sn2", "space_group": "P4/mbm", "property": "magnetic ground state among collinear orders", "method": {"name": "r²SCAN", "program": "dft", "known_error": "On metals with no moment on V to Ni or in an f shell in our tests, it told rightly whether a magnet has a net moment or is an antiferromagnet in 4 of 7, gave moments to 7 of 18 that have no magnetic order, and made weak magnets' moments several times too large. Its competing phases and elements may have used any of our builds. Put on one zero, their energies agreed within 0.13 meV per atom in nine of ten, but about one magnetic run in fifty ended in another state."}, "notes": ["The moments are spins alone, and a site's is that within a sphere whose radius is about 0.4 of its atom's shortest bond.", "A label such as La1 counts that element's sites, in the structure's order.", "The values with spin–orbit coupling rest on a further run, with no atom moved and the spins started along c. All the others leave it out.", "The polarisation is averaged over about 0.1 eV.", "r²SCAN can give a metal moments that are too large, or that the real one lacks, and can choose the wrong order."], "caution": "Some of these results are doubtful; see the notes after them.", "structure": {"cell": {"a": 8.524, "c": 4.644}, "sites": [["La", "2a", 0, 0, 0], ["La", "4h", 0.1717, 0.6717, 0.5], ["Sn", "4g", 0.3755, 0.8755, 0]], "relaxed_in": "r²SCAN", "starting_structure": "a calculated one from the Alexandria database"}, "values": {"magnetic_order": "ferromagnetic", "kind_of_order_is_decided_in_this_method": true, "net_moment_μB_per_formula_unit": 0.88, "magnetisation_T": 0.061, "site_moments_μB": {"La1": 0.15, "La2": [0.2, 0.02]}, "spin_polarisation_at_fermi_level_percent": 20, "with_spin_orbit": {"net_spin_moment_μB_per_formula_unit": 0.88}, "without_it_on_the_same_k_points": {"net_spin_moment_μB_per_formula_unit": 0.89}, "list_of_orders": [{"order": "parallel spins", "energy_meV_per_magnetic_atom": -14.8}, {"order": "parallel spins (0.1 μB on La)", "energy_meV_per_magnetic_atom": 0}, {"order": "no moments", "energy_meV_per_magnetic_atom": 16.8}]}, "ground_state": {"method": "r²SCAN", "program": "dft", "energy_above_hull_meV_per_atom": 42}, "notes_on_the_results": {"notes": ["By their coarse meshes of k-points, the list's energies can be several meV off.", "This is the lowest state found from seven collinear starts. The list's distances and energies, per magnetic atom, are from rougher runs with fewer k-points, on the structure relaxed from parallel spins. With the two compared states relaxed and with the full k-points, the best other state lies 33 meV per magnetic atom higher. The atoms that count as magnetic here are 2/3 of the La.", "In its magnetic order, a distortion strains the crystal by up to 0.4% and shifts atoms by up to 0.03 Å, which is averaged out in the structure that is given."]}}